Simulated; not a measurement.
{"series": "on Si(100)-(2×1), with one H on each dimer atom: ZrL₄ binds at Si–H and loses L as HL", "what_changes": "the ligand L", "about": "These values are gathered from the members' own records, and the series may have further members that aren't given here. A pair of members is compared in the methods that have both. The methods disagree on it if two put it in opposite orders, each by more than any stated margin, and it's otherwise too close to tell if one is within that margin. Signs are counted likewise. A percentage is null where the mean size is within the margin. Agreement between methods doesn't show that they're right.", "quantities": [{"quantity": "the barrier from the lowest earlier minimum on the surface to the saddle, in eV", "methods_and_checks": [{"for": ["Cl"], "about": "Plane-wave PAW DFT on slabs in the DFT code, with no zero-point terms. A learned potential proposed the structures, r²SCAN+rVV10 converged them, and any other method is a single point on those. This sort of step hasn't been checked against measurements. Where 17 of our saddles' energies from the gas were set against experiments, mostly for small molecules on silicon and metals, r²SCAN+rVV10 was off by 0.38 eV on average (70% of their mean size), and too low in 16. On the same structures the error was 0.30 eV (55%) in rev-vdW-DF2, 0.28 eV (51%) in RPBE. RPBE has no dispersion term, so can put a state that dispersion binds, as it does a large adsorbed molecule, far too high. The methods' agreement is therefore also counted without it. A value “on a cluster” is a hybrid's on the slab, corrected to the named method on a cluster that is cut from it, and so isn't independent of that hybrid's."}, {"for": ["NMe₂"], "about": "Plane-wave PAW DFT on slabs in the DFT code, with no zero-point terms. A learned potential proposed the structures, r²SCAN+rVV10 converged them, and any other method is a single point on those. This sort of step hasn't been checked against measurements. Where 17 of our saddles' energies from the gas were set against experiments, mostly for small molecules on silicon and metals, r²SCAN+rVV10 was off by 0.38 eV on average (70% of their mean size), and too low in 16. On the same structures the error was 0.30 eV (55%) in rev-vdW-DF2, 0.28 eV (51%) in RPBE. RPBE has no dispersion term, so can put a state that dispersion binds, as it does a large adsorbed molecule, far too high. The methods' agreement is therefore also counted without it."}], "members": [{"member": "Cl", "r²SCAN+rVV10": 1.64, "CCSD(T) on a cluster": 1.76, "HSE06-D3(BJ)": 1.57, "rev-vdW-DF2": 1.59, "RPBE": 1.66, "ωB97M-V": 1.79}, {"member": "NMe₂", "r²SCAN+rVV10": 0.48, "HSE06-D3(BJ)": 0.47, "rev-vdW-DF2": 0.46, "RPBE": 0.54, "ωB97M-V": 0.74}], "agreement": {"margin": 0.03, "all methods but CCSD(T) on a cluster and RPBE": {"on_each_member's_sign": {"agree": 2, "disagree": 0}, "on_each_pair's_order": {"agree": 1, "disagree": 0}}, "all methods": {"on_each_member's_sign": {"agree": 2, "disagree": 0}, "on_each_pair's_order": {"agree": 1, "disagree": 0}}, "HSE06-D3(BJ) against r²SCAN+rVV10": {"on_each_member's_sign": {"agree": 2, "disagree": 0}, "on_each_pair's_order": {"agree": 1, "disagree": 0}, "mean_difference": -0.04, "mean_absolute_difference_as_percent_of_the_mean_size": 3.8, "mean_absolute_difference_in_changes_between_members_as_percent_of_their_mean_size": 5.2}, "rev-vdW-DF2 against r²SCAN+rVV10": {"on_each_member's_sign": {"agree": 2, "disagree": 0}, "on_each_pair's_order": {"agree": 1, "disagree": 0}, "mean_difference": -0.035, "mean_absolute_difference_as_percent_of_the_mean_size": 3.3, "mean_absolute_difference_in_changes_between_members_as_percent_of_their_mean_size": 2.6}, "ωB97M-V against r²SCAN+rVV10": {"on_each_member's_sign": {"agree": 2, "disagree": 0}, "on_each_pair's_order": {"agree": 1, "disagree": 0}, "mean_difference": 0.205, "mean_absolute_difference_as_percent_of_the_mean_size": 19.3, "mean_absolute_difference_in_changes_between_members_as_percent_of_their_mean_size": 9.5}, "RPBE against r²SCAN+rVV10": {"on_each_member's_sign": {"agree": 2, "disagree": 0}, "on_each_pair's_order": {"agree": 1, "disagree": 0}, "mean_difference": 0.04, "mean_absolute_difference_as_percent_of_the_mean_size": 3.8, "mean_absolute_difference_in_changes_between_members_as_percent_of_their_mean_size": 3.4}}}, {"quantity": "the largest rise on the whole way from the reactants to the products, any desorption included, in eV", "methods_and_checks": [{"for": ["Cl"], "about": "Plane-wave PAW DFT on slabs in the DFT code, with no zero-point terms. A learned potential proposed the structures, r²SCAN+rVV10 converged them, and any other method is a single point on those. This sort of step hasn't been checked against measurements. Where 17 of our saddles' energies from the gas were set against experiments, mostly for small molecules on silicon and metals, r²SCAN+rVV10 was off by 0.38 eV on average (70% of their mean size), and too low in 16. On the same structures the error was 0.30 eV (55%) in rev-vdW-DF2, 0.28 eV (51%) in RPBE. RPBE has no dispersion term, so can put a state that dispersion binds, as it does a large adsorbed molecule, far too high. The methods' agreement is therefore also counted without it. A value “on a cluster” is a hybrid's on the slab, corrected to the named method on a cluster that is cut from it, and so isn't independent of that hybrid's."}, {"for": ["NMe₂"], "about": "Plane-wave PAW DFT on slabs in the DFT code, with no zero-point terms. A learned potential proposed the structures, r²SCAN+rVV10 converged them, and any other method is a single point on those. This sort of step hasn't been checked against measurements. Where 17 of our saddles' energies from the gas were set against experiments, mostly for small molecules on silicon and metals, r²SCAN+rVV10 was off by 0.38 eV on average (70% of their mean size), and too low in 16. On the same structures the error was 0.30 eV (55%) in rev-vdW-DF2, 0.28 eV (51%) in RPBE. RPBE has no dispersion term, so can put a state that dispersion binds, as it does a large adsorbed molecule, far too high. The methods' agreement is therefore also counted without it."}], "members": [{"member": "Cl", "r²SCAN+rVV10": 1.86, "CCSD(T) on a cluster": 1.87, "HSE06-D3(BJ)": 1.78, "rev-vdW-DF2": 1.76, "RPBE": 2.16, "ωB97M-V": 1.96}, {"member": "NMe₂", "r²SCAN+rVV10": 0.52, "HSE06-D3(BJ)": 0.47, "rev-vdW-DF2": 0.46, "RPBE": 1.05, "ωB97M-V": 0.74}], "agreement": {"margin": 0.03, "all methods but CCSD(T) on a cluster and RPBE": {"on_each_member's_sign": {"agree": 2, "disagree": 0}, "on_each_pair's_order": {"agree": 1, "disagree": 0}}, "all methods": {"on_each_member's_sign": {"agree": 2, "disagree": 0}, "on_each_pair's_order": {"agree": 1, "disagree": 0}}, "HSE06-D3(BJ) against r²SCAN+rVV10": {"on_each_member's_sign": {"agree": 2, "disagree": 0}, "on_each_pair's_order": {"agree": 1, "disagree": 0}, "mean_difference": -0.065, "mean_absolute_difference_as_percent_of_the_mean_size": 5.5, "mean_absolute_difference_in_changes_between_members_as_percent_of_their_mean_size": 2.2}, "rev-vdW-DF2 against r²SCAN+rVV10": {"on_each_member's_sign": {"agree": 2, "disagree": 0}, "on_each_pair's_order": {"agree": 1, "disagree": 0}, "mean_difference": -0.08, "mean_absolute_difference_as_percent_of_the_mean_size": 6.7, "mean_absolute_difference_in_changes_between_members_as_percent_of_their_mean_size": 3.0}, "ωB97M-V against r²SCAN+rVV10": {"on_each_member's_sign": {"agree": 2, "disagree": 0}, "on_each_pair's_order": {"agree": 1, "disagree": 0}, "mean_difference": 0.16, "mean_absolute_difference_as_percent_of_the_mean_size": 13.4, "mean_absolute_difference_in_changes_between_members_as_percent_of_their_mean_size": 9.0}, "RPBE against r²SCAN+rVV10": {"on_each_member's_sign": {"agree": 2, "disagree": 0}, "on_each_pair's_order": {"agree": 1, "disagree": 0}, "mean_difference": 0.415, "mean_absolute_difference_as_percent_of_the_mean_size": 34.9, "mean_absolute_difference_in_changes_between_members_as_percent_of_their_mean_size": 17.2}}}, {"quantity": "the saddle's energy from the gas, in eV", "methods_and_checks": [{"for": ["Cl"], "about": "Plane-wave PAW DFT on slabs in the DFT code, with no zero-point terms. A learned potential proposed the structures, r²SCAN+rVV10 converged them, and any other method is a single point on those. This sort of step hasn't been checked against measurements. Where 17 of our saddles' energies from the gas were set against experiments, mostly for small molecules on silicon and metals, r²SCAN+rVV10 was off by 0.38 eV on average (70% of their mean size), and too low in 16. On the same structures the error was 0.30 eV (55%) in rev-vdW-DF2, 0.28 eV (51%) in RPBE. RPBE has no dispersion term, so can put a state that dispersion binds, as it does a large adsorbed molecule, far too high. The methods' agreement is therefore also counted without it. A value “on a cluster” is a hybrid's on the slab, corrected to the named method on a cluster that is cut from it, and so isn't independent of that hybrid's."}, {"for": ["NMe₂"], "about": "Plane-wave PAW DFT on slabs in the DFT code, with no zero-point terms. A learned potential proposed the structures, r²SCAN+rVV10 converged them, and any other method is a single point on those. This sort of step hasn't been checked against measurements. Where 17 of our saddles' energies from the gas were set against experiments, mostly for small molecules on silicon and metals, r²SCAN+rVV10 was off by 0.38 eV on average (70% of their mean size), and too low in 16. On the same structures the error was 0.30 eV (55%) in rev-vdW-DF2, 0.28 eV (51%) in RPBE. RPBE has no dispersion term, so can put a state that dispersion binds, as it does a large adsorbed molecule, far too high. The methods' agreement is therefore also counted without it."}], "members": [{"member": "Cl", "r²SCAN+rVV10": 1.17, "CCSD(T) on a cluster": 1.17, "HSE06-D3(BJ)": 0.87, "rev-vdW-DF2": 1.16, "RPBE": 2.16, "ωB97M-V": 1.2}, {"member": "NMe₂", "r²SCAN+rVV10": -0.19, "HSE06-D3(BJ)": -0.33, "rev-vdW-DF2": -0.17, "RPBE": 1.05, "ωB97M-V": -0.06}], "agreement": {"margin": 0.03, "all methods but CCSD(T) on a cluster and RPBE": {"on_each_member's_sign": {"agree": 2, "disagree": 0}, "on_each_pair's_order": {"agree": 1, "disagree": 0}}, "all methods": {"on_each_member's_sign": {"agree": 1, "disagree": 1}, "on_each_pair's_order": {"agree": 1, "disagree": 0}}, "HSE06-D3(BJ) against r²SCAN+rVV10": {"on_each_member's_sign": {"agree": 2, "disagree": 0}, "on_each_pair's_order": {"agree": 1, "disagree": 0}, "mean_difference": -0.22, "mean_absolute_difference_as_percent_of_the_mean_size": 32.4, "mean_absolute_difference_in_changes_between_members_as_percent_of_their_mean_size": 11.8}, "rev-vdW-DF2 against r²SCAN+rVV10": {"on_each_member's_sign": {"agree": 2, "disagree": 0}, "on_each_pair's_order": {"agree": 1, "disagree": 0}, "mean_difference": 0.005, "mean_absolute_difference_as_percent_of_the_mean_size": 2.2, "mean_absolute_difference_in_changes_between_members_as_percent_of_their_mean_size": 2.2}, "ωB97M-V against r²SCAN+rVV10": {"on_each_member's_sign": {"agree": 2, "disagree": 0}, "on_each_pair's_order": {"agree": 1, "disagree": 0}, "mean_difference": 0.08, "mean_absolute_difference_as_percent_of_the_mean_size": 11.8, "mean_absolute_difference_in_changes_between_members_as_percent_of_their_mean_size": 7.4}, "RPBE against r²SCAN+rVV10": {"on_each_member's_sign": {"agree": 1, "disagree": 1}, "on_each_pair's_order": {"agree": 1, "disagree": 0}, "mean_difference": 1.12, "mean_absolute_difference_as_percent_of_the_mean_size": 164.0, "mean_absolute_difference_in_changes_between_members_as_percent_of_their_mean_size": 18.4}}}, {"quantity": "the adsorption energy, in eV", "methods_and_checks": [{"for": ["Cl"], "about": "Plane-wave PAW DFT on slabs in the DFT code, with no zero-point terms. A learned potential proposed the structures, r²SCAN+rVV10 converged them, and any other method is a single point on those. This sort of step hasn't been checked against measurements. Where 17 of our saddles' energies from the gas were set against experiments, mostly for small molecules on silicon and metals, r²SCAN+rVV10 was off by 0.38 eV on average (70% of their mean size), and too low in 16. On the same structures the error was 0.30 eV (55%) in rev-vdW-DF2, 0.28 eV (51%) in RPBE. RPBE has no dispersion term, so can put a state that dispersion binds, as it does a large adsorbed molecule, far too high. The methods' agreement is therefore also counted without it. A value “on a cluster” is a hybrid's on the slab, corrected to the named method on a cluster that is cut from it, and so isn't independent of that hybrid's."}, {"for": ["NMe₂"], "about": "Plane-wave PAW DFT on slabs in the DFT code, with no zero-point terms. A learned potential proposed the structures, r²SCAN+rVV10 converged them, and any other method is a single point on those. This sort of step hasn't been checked against measurements. Where 17 of our saddles' energies from the gas were set against experiments, mostly for small molecules on silicon and metals, r²SCAN+rVV10 was off by 0.38 eV on average (70% of their mean size), and too low in 16. On the same structures the error was 0.30 eV (55%) in rev-vdW-DF2, 0.28 eV (51%) in RPBE. RPBE has no dispersion term, so can put a state that dispersion binds, as it does a large adsorbed molecule, far too high. The methods' agreement is therefore also counted without it."}], "members": [{"member": "Cl", "r²SCAN+rVV10": -0.47, "CCSD(T) on a cluster": -0.58, "HSE06-D3(BJ)": -0.71, "rev-vdW-DF2": -0.44, "RPBE": 0.5, "ωB97M-V": -0.6}, {"member": "NMe₂", "r²SCAN+rVV10": -0.67, "HSE06-D3(BJ)": -0.81, "rev-vdW-DF2": -0.63, "RPBE": 0.52, "ωB97M-V": -0.8}], "agreement": {"margin": 0.03, "all methods but CCSD(T) on a cluster and RPBE": {"on_each_member's_sign": {"agree": 2, "disagree": 0}, "on_each_pair's_order": {"agree": 1, "disagree": 0}}, "all methods": {"on_each_member's_sign": {"agree": 0, "disagree": 2}, "on_each_pair's_order": {"agree": 0, "disagree": 0, "too_close_to_tell": 1}}, "HSE06-D3(BJ) against r²SCAN+rVV10": {"on_each_member's_sign": {"agree": 2, "disagree": 0}, "on_each_pair's_order": {"agree": 1, "disagree": 0}, "mean_difference": -0.19, "mean_absolute_difference_as_percent_of_the_mean_size": 33.3, "mean_absolute_difference_in_changes_between_members_as_percent_of_their_mean_size": 50.0}, "rev-vdW-DF2 against r²SCAN+rVV10": {"on_each_member's_sign": {"agree": 2, "disagree": 0}, "on_each_pair's_order": {"agree": 1, "disagree": 0}, "mean_difference": 0.035, "mean_absolute_difference_as_percent_of_the_mean_size": 6.1, "mean_absolute_difference_in_changes_between_members_as_percent_of_their_mean_size": 5.0}, "ωB97M-V against r²SCAN+rVV10": {"on_each_member's_sign": {"agree": 2, "disagree": 0}, "on_each_pair's_order": {"agree": 1, "disagree": 0}, "mean_difference": -0.13, "mean_absolute_difference_as_percent_of_the_mean_size": 22.8, "mean_absolute_difference_in_changes_between_members_as_percent_of_their_mean_size": 0.0}, "RPBE against r²SCAN+rVV10": {"on_each_member's_sign": {"agree": 0, "disagree": 2}, "on_each_pair's_order": {"agree": 0, "disagree": 0, "too_close_to_tell": 1}, "mean_difference": 1.08, "mean_absolute_difference_as_percent_of_the_mean_size": 189.5, "mean_absolute_difference_in_changes_between_members_as_percent_of_their_mean_size": 110.0}}}, {"quantity": "the reaction energy, in eV", "methods_and_checks": [{"for": ["Cl"], "about": "Plane-wave PAW DFT on slabs in the DFT code, with no zero-point terms. A learned potential proposed the structures, r²SCAN+rVV10 converged them, and any other method is a single point on those. This sort of step hasn't been checked against measurements. Where 17 of our saddles' energies from the gas were set against experiments, mostly for small molecules on silicon and metals, r²SCAN+rVV10 was off by 0.38 eV on average (70% of their mean size), and too low in 16. On the same structures the error was 0.30 eV (55%) in rev-vdW-DF2, 0.28 eV (51%) in RPBE. RPBE has no dispersion term, so can put a state that dispersion binds, as it does a large adsorbed molecule, far too high. The methods' agreement is therefore also counted without it. A value “on a cluster” is a hybrid's on the slab, corrected to the named method on a cluster that is cut from it, and so isn't independent of that hybrid's."}, {"for": ["NMe₂"], "about": "Plane-wave PAW DFT on slabs in the DFT code, with no zero-point terms. A learned potential proposed the structures, r²SCAN+rVV10 converged them, and any other method is a single point on those. This sort of step hasn't been checked against measurements. Where 17 of our saddles' energies from the gas were set against experiments, mostly for small molecules on silicon and metals, r²SCAN+rVV10 was off by 0.38 eV on average (70% of their mean size), and too low in 16. On the same structures the error was 0.30 eV (55%) in rev-vdW-DF2, 0.28 eV (51%) in RPBE. RPBE has no dispersion term, so can put a state that dispersion binds, as it does a large adsorbed molecule, far too high. The methods' agreement is therefore also counted without it."}], "members": [{"member": "Cl", "r²SCAN+rVV10": 1.39, "CCSD(T) on a cluster": 1.29, "HSE06-D3(BJ)": 1.07, "rev-vdW-DF2": 1.32, "RPBE": 1.78, "ωB97M-V": 1.36}, {"member": "NMe₂", "r²SCAN+rVV10": -0.23, "HSE06-D3(BJ)": -0.52, "rev-vdW-DF2": -0.21, "RPBE": 0.58, "ωB97M-V": -0.31}], "agreement": {"margin": 0.03, "all methods but CCSD(T) on a cluster and RPBE": {"on_each_member's_sign": {"agree": 2, "disagree": 0}, "on_each_pair's_order": {"agree": 1, "disagree": 0}}, "all methods": {"on_each_member's_sign": {"agree": 1, "disagree": 1}, "on_each_pair's_order": {"agree": 1, "disagree": 0}}, "HSE06-D3(BJ) against r²SCAN+rVV10": {"on_each_member's_sign": {"agree": 2, "disagree": 0}, "on_each_pair's_order": {"agree": 1, "disagree": 0}, "mean_difference": -0.305, "mean_absolute_difference_as_percent_of_the_mean_size": 37.7, "mean_absolute_difference_in_changes_between_members_as_percent_of_their_mean_size": 1.9}, "rev-vdW-DF2 against r²SCAN+rVV10": {"on_each_member's_sign": {"agree": 2, "disagree": 0}, "on_each_pair's_order": {"agree": 1, "disagree": 0}, "mean_difference": -0.025, "mean_absolute_difference_as_percent_of_the_mean_size": 5.6, "mean_absolute_difference_in_changes_between_members_as_percent_of_their_mean_size": 5.6}, "ωB97M-V against r²SCAN+rVV10": {"on_each_member's_sign": {"agree": 2, "disagree": 0}, "on_each_pair's_order": {"agree": 1, "disagree": 0}, "mean_difference": -0.055, "mean_absolute_difference_as_percent_of_the_mean_size": 6.8, "mean_absolute_difference_in_changes_between_members_as_percent_of_their_mean_size": 3.1}, "RPBE against r²SCAN+rVV10": {"on_each_member's_sign": {"agree": 1, "disagree": 1}, "on_each_pair's_order": {"agree": 1, "disagree": 0}, "mean_difference": 0.6, "mean_absolute_difference_as_percent_of_the_mean_size": 74.1, "mean_absolute_difference_in_changes_between_members_as_percent_of_their_mean_size": 25.9}}}]}